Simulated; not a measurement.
{"formula": "Eu8In3", "space_group": "P-1", "property": "orbital make-up of the electronic states", "method": {"name": "r²SCAN, with Löwdin's projections of the states", "program": "our DFT code", "known_error": "In our tests on 61 crystals, our DFT code and VASP agreed within 0.05 eV on a centre and 1 point on a share nine times in ten, but another choice of orbitals often changes a share by 10 to 60% of itself, and typically moves a centre by 0.1 eV, or by 0.3 for an early metal's d and 0.7 for a metal's p."}, "notes": ["Our DFT code projects the states on free atoms' orbitals, made orthogonal by Löwdin's method, and our own script averages over energy, so counts and shares are approximate.", "A shell's centre is the mean energy of the middle 80% of its filled states, over all its element's atoms, and its marks are the means around their 10% and 90% points. Its count includes its share of the bonds, so a formally empty shell has one too.", "Energies are from the Fermi level, and states are counted down to −12 eV, or −17 for Eu 5d, In 5s and In 5p. A shell may have gaps between its marks, so its centre is a mean and needn't be a level. Weight in a distant band can pull a mark far out, and the centre too.", "Densities of states are of both spins, and are converged to about 5%, except beside narrow peaks and in dips. Those at the Fermi level are averaged over about 0.1 eV, so beside a steep edge they take in its tail.", "The rest of the states lies in shells that aren't named, such as most elements' outer s, or in no orbital, as between the atoms. Most metals' empty p shells aren't projected on, so their neighbours' counts and shares take in part of that weight.", "The d shell of Eu is wide enough to take in part of the neighbours' states, so its weight in the filled states and at the Fermi level can be too high.", "These states are calculated without spin–orbit coupling, which would split Eu 4f and In 5p.", "The remaining notes are on the crystal's structure and ground state.", "r²SCAN puts Eu's filled 4f levels too high, which narrows the gap of a compound of divalent Eu or closes it, and its volume can be 5% too small.", "r²SCAN can choose the wrong magnetic order in a metal."], "caution": "The crystal's structure or ground state is in some doubt; see the notes after the results.", "values": {"filled_shells": {"Eu 5d": {"electrons_per_atom": 1.4, "centre_eV": -1.26, "lower_mark_eV": -4.4, "upper_mark_eV": -0.2}, "Eu 4f": {"electrons_per_atom": 6.9, "centre_eV": -0.45, "lower_mark_eV": -0.6, "upper_mark_eV": -0.3}, "In 5s": {"electrons_per_atom": 1.1, "centre_eV": -5.13, "lower_mark_eV": -5.6, "upper_mark_eV": -4.1}, "In 5p": {"electrons_per_atom": 2.4, "centre_eV": -0.98, "lower_mark_eV": -2.2, "upper_mark_eV": -0.2}}, "states_at_the_fermi_level_per_eV_per_atom": 0.68, "mean_states_per_eV_per_atom_in_ranges_from_the_fermi_level": {"−1.5 to 0 eV": 4.17, "−0.3 to 0 eV": 1.61, "0 to 0.3 eV": 0.59, "0 to 1.5 eV": 0.86}, "shares_at_the_fermi_level_percent": {"Eu 5d": 45, "Eu 4f": 32, "In 5p": 18, "the rest": 5}, "states_at_the_fermi_level_per_eV_per_atom_of_its_element": {"Eu 5d": 0.42, "Eu 4f": 0.3, "In 5s": 0.012, "In 5p": 0.46}}, "structure": {"cell": {"a": 9.758, "b": 9.796, "c": 9.919, "alpha": 98.97, "beta": 100.77, "gamma": 119.85}, "sites": [["Eu", "2i", 0.0417, 0.708, 0.1517], ["Eu", "2i", 0.0277, 0.6994, 0.7964], ["Eu", "2i", 0.1681, 0.1211, 0.3885], ["Eu", "2i", 0.1998, 0.4978, 0.6136], ["Eu", "2i", 0.2677, 0.1579, 0.7976], ["Eu", "2i", 0.3839, 0.3953, 0.1458], ["Eu", "2i", 0.4242, 0.7688, 0.3932], ["Eu", "2i", 0.4673, 0.0618, 0.1717], ["In", "1a", 0, 0, 0], ["In", "1h", 0.5, 0.5, 0.5], ["In", "2i", 0.1783, 0.8403, 0.5327], ["In", "2i", 0.3243, 0.6576, 1.0012]], "relaxed_in": "r²SCAN", "starting_structure": "a calculated one from the Materials Project"}, "ground_state": {"method": "r²SCAN", "program": "our DFT code", "energy_above_hull_meV_per_atom": 0, "magnetic_order": "ferromagnetic", "kind_of_order_is_decided_in_this_method": false}, "notes_on_the_results": {"notes": ["Within 1.5 eV of the Fermi level the density of states, per eV and atom and averaged over about 0.1 eV, is highest (18.38) at −0.45 eV. It stays above half of that from −0.58 to −0.33 eV. Within 1.5 eV of the Fermi level it is lowest (0.46) at −1.30 eV.", "The remaining notes are on the crystal's structure and ground state.", "The magnetic order is undecided, since the lowest states are too close to rank with confidence."]}, "run_times": {"this_property": ["Our DFT code, r²SCAN single point with density of states (22 atoms, 100 k-points, 448-point k-mesh for the density of states, spin-polarised): 22 min on 16 vCPUs (AMD EPYC)."]}}